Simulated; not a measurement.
{"formula": "TiN", "space_group": "Fm-3m", "property": "phonon spectrum", "method": {"name": "harmonic phonons by finite displacements in r²SCAN", "program": "The DFT code for the forces and phonopy 4.13 for the interpolation, with our own scripts for the force constants and sums", "known_error": "In our tests on crystals that r²SCAN makes metals without moments, the entropy at 298 K was typically 2% from the measured one and at worst 13% too low (13 crystals), the highest optical frequency at Γ, without any longitudinal shift, typically 4% and at worst 14% (14), and the zone's boundary wasn't tested."}, "notes": ["The force constants are from frozen waves at 8 distinct wavevectors, on a superlattice that is at least 11 Å across.", "The electrons are smeared by 0.15 eV, which weakens any anomaly that comes from the Fermi surface.", "The sums over the modes are given whether or not the crystal survives to each temperature, and leave out anharmonicity, thermal expansion and the electrons' part.", "The k-points can move a metal's low modes far: in our tests a denser mesh raised one by half in one metal, and made a large imaginary one real in another.", "An instability that the Fermi surface causes between the calculated wavevectors could be missed, as could a weak one to a uniform strain.", "The Debye temperature is that of a Debye spectrum with the same mean frequency, and can lie far from the usual one, which rests on the sound waves.", "The dispersion's lines are in the reciprocal axes of the conventional cell, and run from Γ up to the wave that doubles the primitive cell. A point with * is interpolated, which is least sure for the lowest branches, and can make a real mode imaginary."], "structure": {"cell": {"a": 4.232}, "sites": [["Ti", "4a", 0, 0, 0], ["N", "4b", 0.5, 0.5, 0.5]], "relaxed_in": "r²SCAN", "starting_structure": "a measured one from the Crystallography Open Database"}, "values": {"has_imaginary_modes": false, "highest_frequency_cm-1": 601, "optical_frequencies_at_gamma_cm-1": [522, 522, 522], "frequencies_at_zone_boundary_cm-1": {"L": [187, 187, 263, 540, 540, 601], "X": [265, 265, 309, 538, 538, 566]}, "dispersion_cm-1": {"(ζ, 0, 0)": {"ζ = 0": [0, 0, 0, 522, 522, 522], "ζ = 1/4*": [109, 109, 189, 525, 525, 547], "ζ = 1/2": [202, 202, 256, 522, 522, 568], "ζ = 3/4*": [262, 262, 281, 533, 533, 573], "ζ = 1": [265, 265, 309, 538, 538, 566]}, "(ζ, ζ, 0)": {"ζ = 0": [0, 0, 0, 522, 522, 522], "ζ = 1/4*": [142, 164, 249, 527, 536, 554], "ζ = 1/2": [163, 262, 262, 518, 534, 581], "ζ = 3/4*": [228, 285, 286, 540, 551, 561], "ζ = 1": [265, 265, 309, 538, 538, 566]}, "(ζ, ζ, ζ)": {"ζ = 0": [0, 0, 0, 522, 522, 522], "ζ = 1/8*": [101, 101, 178, 530, 530, 537], "ζ = 1/4": [175, 175, 290, 538, 538, 561], "ζ = 3/8*": [194, 194, 291, 539, 539, 588], "ζ = 1/2": [187, 187, 263, 540, 540, 601]}}, "density_of_states": {"bin_width_cm-1": 40, "percent_of_modes": [0, 0, 1, 1, 11, 11, 12, 14, 0, 0, 0, 0, 0, 36, 14, 0]}, "mean_frequency_cm-1": 393, "mean_frequency_by_element_cm-1": {"Ti": 253, "N": 534}, "debye_temperature_of_the_mean_frequency_K": 755, "widest_gap_cm-1": 209, "branch_groups": [{"branches": 3, "range_cm-1": [0, 309], "kinetic_energy_percent": {"Ti": 95}}, {"branches": 3, "range_cm-1": [518, 601], "kinetic_energy_percent": {"N": 95}}], "zero_point_energy_meV_per_atom": 73.2, "vibrational_free_energy_meV_per_atom": {"50 K": 73, "100 K": 73, "200 K": 67, "298 K": 55, "600 K": -17, "1000 K": -168}, "vibrational_entropy_J_per_K_mol_atoms": {"50 K": 0.2, "100 K": 2.2, "200 K": 8.7, "298 K": 15.2, "600 K": 29.9, "1000 K": 41.9}, "isochoric_heat_capacity_J_per_K_mol_atoms": {"50 K": 0.9, "100 K": 5.5, "200 K": 13.7, "298 K": 18.3, "600 K": 22.9, "1000 K": 24.2}, "isochoric_specific_heat_at_298_K_J_per_g_K": 0.592, "mean_on_site_force_constant_N_per_m": {"Ti": 197, "N": 240}, "rms_displacement_along_one_axis_at_298_K_Å": {"Ti": 0.057, "N": 0.057}, "rms_displacement_along_one_axis_at_0_K_Å": {"Ti": 0.039, "N": 0.049}}, "measured": ["The measured heat capacity is 18.55 J/(K·mol of atoms), at 298 K (quoted by Ushakov et al., Materials, 2019).", "The measured standard entropy is 15.15 J/(K·mol of atoms), at 298 K (quoted by Ushakov et al., Materials, 2019).", "A measured heat capacity is at constant pressure, and so tends to lie above one at constant volume. It also includes any share of the spins and of the conduction electrons.", "A measured entropy includes any share of the spins and of the conduction electrons, and what expansion adds, which a value at a fixed volume leaves out.", "Measured: Debye temperature 650 K.", "Measured: Debye temperature 636 K (B1, calorimetric, computed per mole of metal atoms only, low-temperature specific heat).", "Measured: heat capacity 37.07 J/(mol K), or 18.54 J/(K·mol of atoms) (rock-salt, 298 K).", "Measured: heat capacity 37.07 J/(mol K) (rock-salt, 298 K).", "Measured: heat capacity 37.2 J/(mol K) (300 K).", "Measured: standard entropy 30.292 J/(mol K) (298 K).", "Measured: standard entropy 30 J/(mol K) (cubic, 298 K)."], "ground_state": {"method": "r²SCAN", "program": "dft", "energy_above_hull_meV_per_atom": 0, "magnetic_order": "none"}, "notes_on_the_results": {"notes": ["The zone's boundary is listed only where a wave doubles the cell. The softest mode there has 100% of its kinetic energy on Ti, and moves the atoms mostly across the wavevector. Ti moves furthest."]}, "run_times": {"this_property": ["r²SCAN single point (2 atoms, 24×24×24 k-mesh): 4 s on 4 vCPUs (Intel Xeon).", "r²SCAN single point, 11 runs: from 14 s (2 atoms, 24×24×24 k-mesh) to 2.1 min (8 atoms, 3,456 k-points) on 16 vCPUs (Intel Xeon), summing to 8.7 min.", "phonopy, phonon spectrum and thermal properties from given force constants (2 atoms): 4 s on 4 vCPUs (AMD EPYC).", "phonopy, phonon density of states from given force constants (2 atoms): 2 s on 4 vCPUs (AMD EPYC).", "phonopy, phonon dispersion from given force constants (2 atoms): 3 s on 4 vCPUs (AMD EPYC).", "Together these used 2.3 vCPU-hours."]}}